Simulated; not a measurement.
{"formula": "ScZrSe2", "space_group": "Imm2", "property": "electric field gradients and quadrupole couplings", "method": {"name": "r²SCAN", "program": "dft", "known_error": "In our tests on 74 crystals, none a known magnet or with a U, 83 quadrupole couplings lay typically 10% from the measured ones, but small ones can be far off, and in four salts with nearly degenerate d orbitals Fe's Mössbauer splittings were mostly 1.6 to 3 times too large."}, "notes": ["The gradients are for atoms at rest. Vzz is the tensor's principal value of largest size. A coupling is the size of eQVzz/h, for the isotope's tabulated quadrupole moment Q (Stone, IAEA, INDC(NDS)-0833, 2021). A site's number counts its element's sites in the structure's order.", "The gradients are those of the magnetic state, whose order, uneven filling of the orbitals or slight distortion can give a site a gradient or an asymmetry that the structure's symmetry forbids. Where it makes a site's atoms differ, the largest is given. An NQR line leaves out the hyperfine field of that order, which would split it.", "The remaining notes are on the crystal's structure and ground state.", "r²SCAN can give a metal moments that are too large, or that the real one lacks, and can choose the wrong order."], "caution": "Some of these results are doubtful; see the notes after them.", "structure": {"cell": {"a": 3.575, "b": 3.623, "c": 12.573}, "sites": [["Sc", "2a", 0, 0, 0], ["Zr", "2b", 0, 0.5, 0.258], ["Se", "2a", 0, 0, 0.4209], ["Se", "2b", 0, 0.5, 0.6688]], "relaxed_in": "r²SCAN", "starting_structure": "a calculated one from the Alexandria database"}, "values": {"sites": {"Sc": {"Vzz_1e21_V_per_m2": 0.42, "asymmetry": 0.74, "Vzz_axis": "along a", "isotope": "45Sc", "quadrupole_coupling_size_MHz": 2.23, "highest_NQR_line_MHz": 0.449}, "Zr": {"Vzz_1e21_V_per_m2": -3.09, "asymmetry": 0.07, "isotope": "91Zr", "quadrupole_coupling_size_MHz": 13.2, "highest_NQR_line_MHz": 3.94}, "Se1": {"Vzz_1e21_V_per_m2": -3.5, "asymmetry": 0.94}, "Se2": {"Vzz_1e21_V_per_m2": 2.9, "asymmetry": 0.09}}}, "ground_state": {"method": "r²SCAN", "program": "dft", "energy_above_hull_meV_per_atom": 80, "magnetic_order": "ferromagnetic", "kind_of_order_is_decided_in_this_method": false}, "notes_on_the_results": {"notes": ["At Zr, Se1 and Se2, a coarser mesh of k-points may change the gradient by up to a quarter, or by 0.04 × 10²¹ V/m² where it is small.", "Where the asymmetry is near 1, Vzz's sign and axis say little.", "The remaining notes are on the crystal's structure and ground state.", "The magnetic order is undecided, since the lowest states are too close to rank with confidence."]}, "run_times": {"this_property": ["r²SCAN single point with electric field gradients, 2 runs (4 atoms, spin-polarised): 84 s (6,480 k-points) and 3.0 min (13,824 k-points) on 16 vCPUs."]}}